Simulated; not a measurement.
{"formula": "Zr2FeP", "space_group": "P2_1/m", "property": "magnetic ordering temperature, exchange couplings and magnons", "method": {"name": "r²SCAN linear response, with a classical Monte Carlo", "program": "The DFT code and UppASD 6.0.2"}, "notes": ["The spins are turned slightly, with all the electrons free to relax, and the energy is mapped on E = −Σ J e·e over pairs of unit vectors, so a positive J favours parallel spins.", "The model leaves out anisotropy, which can hold a collinear order against a small gain.", "The Curie–Weiss temperature is much rougher than an ordering temperature, and can have the wrong sign where couplings compete.", "A coupling's neighbours are the number of such pairs that an atom of its first site has, on average.", "An element's sites are numbered as they come in the structure.", "The remaining notes are on the crystal's structure and ground state.", "r²SCAN puts the magnetic metals Cr, Fe and Co too low in energy beside many of their compounds, so one that has been made can seem unstable, most of all where that element is among its competing phases.", "r²SCAN can give a metal moments that are too large, or that the real one lacks, and can choose the wrong order."], "caution": "Some of these results are doubtful; see the notes after them.", "structure": {"cell": {"a": 5.326, "b": 3.599, "c": 7.604, "beta": 109.69}, "sites": [["Zr", "2e", 0.2135, 0.25, 0.4257], ["Zr", "2e", 0.7178, 0.25, 0.931], ["Fe", "2e", 0.1287, 0.25, 0.7836], ["P", "2e", 0.6379, 0.25, 0.2861]], "relaxed_in": "r²SCAN", "starting_structure": "a calculated one from the Alexandria database"}, "values": {"neel_temperature_K": null, "mean_field_temperature_K": null, "curie_weiss_temperature_K": 108, "model_keeps_the_order": false, "magnon_bandwidth_meV": null, "mean_spins_with_what_they_induce_μB": {"Fe": 1.73}, "chief_couplings": [{"pair": "Fe–Fe", "distance_Å": 3.6, "neighbours": 2, "spins": "parallel", "J_meV": 50.7}, {"pair": "Fe–Fe", "distance_Å": 4.36, "neighbours": 2, "spins": "opposed", "J_meV": -23.5}, {"pair": "Fe–Fe", "distance_Å": 4.44, "neighbours": 2, "spins": "opposed", "J_meV": -9.7}, {"pair": "Fe–Fe", "distance_Å": 4.58, "neighbours": 2, "spins": "opposed", "J_meV": -3.1}, {"pair": "Fe–Fe", "distance_Å": 6.43, "neighbours": 4, "spins": "parallel", "J_meV": 2.4}, {"pair": "Fe–Fe", "distance_Å": 6.7, "neighbours": 2, "spins": "opposed", "J_meV": 4.5}, {"pair": "Fe–Fe", "distance_Å": 7.2, "neighbours": 2, "spins": "parallel", "J_meV": -4.4}]}, "ground_state": {"method": "r²SCAN", "program": "dft", "energy_above_hull_meV_per_atom": 124, "magnetic_order": "antiferromagnetic"}, "notes_on_the_results": {"notes": ["In this calculation it is a metal. The moment on Zr1 (0.17 μB) counts as induced, and not as a spin. Induced moments are by Hirshfeld's partitioning.", "All of one atom's couplings add up to: Fe +146 meV. In such a sum each counts as positive where it favours this order. The model fades them out between 12 and 24 Å, and each sum is of the faded ones, though the chief couplings are given whole. In the model, parallel spins lie 59 meV per spin above this order, with the structure held.", "Cooled in UppASD, the model ends in a spiral or canted state, 2.5 meV per spin below this order. That gain is 3.3% of the cooled state's energy. In that state the Fe–Fe pairs at 4.44 Å that are opposed in this order have a mean cosine of −0.53, and the Fe–Fe pairs at 8.48 Å that are parallel in this order have a mean cosine of −0.62.", "In a classical Monte Carlo (UppASD) the cooled state orders at 283 K, against 581 K in mean field. Since that state isn't the collinear order that was calculated, neither of its temperatures is given as a value. Couplings from small turns may not hold so far from the calculated order, so they suggest only that turning some spins would lower it.", "The response is on a k-mesh of 700 points, with a smearing of 0.1 eV.", "A metal's distant couplings converge slowly. In our test on 142 metals of up to 16 atoms, by the force theorem, a k-mesh 1.5 times as fine, with the couplings faded out by 36 Å, changed the mean-field temperature by a median 1%. It changed those stiffnesses and magnon speeds that we would give as values by a median 3%, and one in ten by over 14%, and it reversed the order's stability against small turns in 9 of the metals."]}, "run_times": {"this_property": ["r²SCAN single point (8 atoms, 120 k-points, spin-polarised, light settings): 29 s on 4 vCPUs (Intel Xeon).", "r²SCAN single point with exchange couplings (8 atoms, 700 k-points, spin-polarised): 3.9 min on 16 vCPUs (Intel Xeon).", "UppASD, classical Heisenberg Monte Carlo temperature scan with the model's ground state (2 spins and 842 couplings per cell, supercells of some thousands of spins): 16 min on 2 vCPUs (AMD EPYC).", "Together these used 97 vCPU-minutes."]}}